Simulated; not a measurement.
{"formula": "Ni4CuZn3", "space_group": "R-3m", "property": "Bader charges", "method": {"name": "r²SCAN, with Bader's analysis of the density", "program": "our DFT code", "known_error": "In our tests on over 100 crystals, our DFT code's and VASP's mean charges of an element differed by 0.01 e in the median, and by about 0.3 e at most, in perchlorates, where our DFT code's match a calculation with all the electrons."}, "notes": ["A Bader charge is not an oxidation state: in a salt it's usually smaller, and in an alloy it also counts how the atoms share the space.", "Our own script averages the atoms' charges, and gives any maximum of the density on a bond between two like atoms of a non-metal or metalloid to those atoms.", "Electrons between the atoms, as in an electride, count as an atom's unless the density has a maximum there."], "values": {"mean_charges_e": {"Ni": -0.18, "Cu": -0.01, "Zn": 0.25}, "mean_basin_volumes_Å3": {"Ni": 11.7, "Cu": 11.1, "Zn": 10.9}}, "structure": {"cell": {"a": 4.006, "c": 19.636}, "sites": [["Ni", "6c", 0, 0, 0.1253], ["Ni", "6c", 0, 0, 0.3754], ["Cu", "3a", 0, 0, 0], ["Zn", "3b", 0, 0, 0.5], ["Zn", "6c", 0, 0, 0.2518]], "relaxed_in": "r²SCAN", "starting_structure": "a calculated one from the Alexandria database"}, "ground_state": {"method": "r²SCAN", "program": "our DFT code", "energy_above_hull_meV_per_atom": 15, "magnetic_order": "none"}, "run_times": {"this_property": ["Our DFT code, r²SCAN single point with Bader charges (8 atoms, 864 k-points): 45 s on 4 vCPUs (Intel Xeon)."]}}